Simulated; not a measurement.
{"property": "XPS core-level shifts at a defect", "host": "α-Al₂O₃", "formula": "Al2O3", "space_group": "R-3c", "defect": "Cl on a site of O", "symbol": "Cl_O(+1)", "charge": 1, "series": ["Core-level shifts of the host's atoms around a guest on a site of O in α-Al₂O₃"], "method": "Every value is calculated by DFT, and not measured, in the plane-wave PAW program VASP 6.6.1. The cell has 190 sites, on a lattice from r²SCAN in our DFT code, with one mean-value k-point, a cutoff of 410 eV and the PAW files Al_GW, Cl_GW and O. The start is the lowest state of this charge in an earlier search of many sites, shapes and spins, in r²SCAN and HSE06. Its relaxation is in the meta-GGA r²SCAN, as a closed shell. That state's bonds, charges and core levels are used to choose at most three atoms, within 5.5 Å of the defect. On that structure, r²SCAN, the screened hybrid HSE06 and the GGA PBEsol give each one's binding energy as the difference of two total energies (ΔSCF), without and with a whole core hole. Its electron leaves the cell, the valence electrons relax, and the atoms and the other core electrons are held. The hole has no spin, and there is no spin–orbit coupling. Such an energy holds a constant of the PAW file, so only its shift is given, from a reference in the same supercell. Our own code aligns each cell with the perfect one by its far atoms' core levels, and takes out the potential of a charged defect's images, as Kumagai and Oba's point charges (Phys. Rev. B 89, 195205) in the crystal's calculated static permittivity. Bader charges are from critic2, with the smooth valence density summed in the whole density's basins, so they can differ from all-electron ones. The warm-ups start from neutral atoms' density, which in a charged cell draws a harmless warning from VASP's mixer (BRMIX).", "definitions": "A positive shift is to a higher binding energy. It's that between two peaks of one sample, with one Fermi level, in the limit of few defects. A defect that moves the Fermi level also moves all the peaks together, which isn't counted. A charged defect's own potential is counted, with no screening by free carriers or by a nearby defect of the other sign. The initial-state part is from the Kohn–Sham core level in the ground state, and the screening part is the rest, which is negative where the electrons screen the hole better than at the reference. The final state is the one that an SCF with a closed shell reached, and there are no satellites, widths or intensities. Few atoms lie beside a dilute defect, so a shift doesn't show that its peak could be seen. A small v is a vacancy.", "lab_check": "This method missed its lab check, whose mark was a mean miss of 25%. On 36 shifts of a host's atom with one or two known bonds changed, r²SCAN's mean miss was 0.63 eV, or 56% of the measured shifts' mean size (59% in HSE06 and 52% in PBEsol). Of the 34 that were measured at 0.3 eV or more, it gave 33 the right sign and 1 almost no shift, but it gave the smaller shift of Si–H in silicon the wrong sign. All are lines of O, C, Si, Ge or As, so no metal's line was checked, and none was measured at a lone defect in a bulk crystal. They are of the same bond at a surface, at an interface or in a film, where its strain, screening and charge differ. Our shift was too large in 13 of the 14 where our defect was charged (mostly O–H), and too small in 15 of the 22 where it was neutral. On 6 shifts between two forms of a guest, mostly in heavily doped or implanted samples, r²SCAN's mean miss was 2.55 eV (89%), with every sign right. Most of that miss is from two shifts in SiO₂ between forms of opposite charge, which it made about 2.5 times too large.", "known_error": "In our tests in r²SCAN, a cell about twice as large moved 35 shifts at 16 charged defects by a mean 0.02 eV (1.5% of their mean size) and at most 0.08, and 12 shifts at 6 neutral ones by a mean 0.04 eV (6%) and at most 0.15, at a deep defect in silicon. A cutoff of 600 eV with harder PAW files for the light elements moved 20 shifts by a mean 0.01 eV (0.7%). Like atoms' core levels in the perfect cells differ by up to 0.04 eV, and mostly by under 0.01, so a shift of under 0.1 eV means little. Searching 61 defects again, with three times the random moves, found a lower state at 7 of their 183 stable charges (4%).", "notes": ["A list of an atom's neighbours stops at twelve or fourteen, and may skip mere contacts, so more atoms can lie within its range of lengths.", "Cl's own line isn't given, as this defect is the reference for Cl's other forms in this crystal.", "In our tests on a few gas molecules, the frozen core of this PAW file for Al put two Al 2p shifts a mean 0.15 eV (12%) off all-electron ΔSCF's in PySCF."], "lines": [{"line": "Al 2p", "atom": "Al4", "which": "the Al whose bonds the defect changes most, or one of several such, which is on or near a site of its own, 2.3 Å from the nearest part of the defect", "neighbours_in_r²SCAN": "5 O at 1.77 to 2.05 Å and 1 Cl at 2.26 Å", "Bader_charge_in_r²SCAN_e": 2.5, "against": "the line of Al in the perfect crystal", "shift_eV": {"r²SCAN": 0.66, "HSE06": 0.67, "PBEsol": 0.63}, "agreement_between_methods": "The three methods agree on the sign. They span 0.04 eV, or 6% of their mean size.", "parts_in_r²SCAN_eV": {"initial_state": 0.73, "screening": -0.07}, "alignment_and_images_included_in_r²SCAN_eV": 0.41, "reference_sites_in_r²SCAN": [{"neighbours": "6 O at 1.86 to 1.97 Å", "Bader_charge_e": 2.51}]}, {"line": "O 1s", "atom": "O18", "which": "of the O at and around the defect, the one with the largest initial-state shift, which is on or near a site of its own, 3.9 Å from the nearest part of the defect", "neighbours_in_r²SCAN": "4 Al at 1.77 to 2.05 Å", "Bader_charge_in_r²SCAN_e": -1.67, "against": "the line of O in the perfect crystal", "shift_eV": {"r²SCAN": 0.72, "HSE06": 0.72, "PBEsol": 0.69}, "agreement_between_methods": "The three methods agree on the sign. They span 0.03 eV, or 4% of their mean size.", "parts_in_r²SCAN_eV": {"initial_state": 0.64, "screening": 0.08}, "alignment_and_images_included_in_r²SCAN_eV": 0.4, "reference_sites_in_r²SCAN": [{"neighbours": "4 Al at 1.86 to 1.97 Å", "Bader_charge_e": -1.67}]}], "structure_in_r²SCAN": {"shape": "One Cl lies on a 4-fold site of O, with 4 Al at 2.13 to 2.26 Å and 8 O at 2.66 to 2.76 Å.", "largest_force_eV_per_Å": 0.01, "triplet_above_the_closed_shell_at_this_structure_and_k_point_eV": 7.55, "nearest_and_most_shifted_atoms": {"columns": "atom, x, y and z (Å from the defect's middle), Bader charge (e), and initial-state shift (eV; Al 2p and O 1s) from its own site in the perfect crystal, or for one of the defect's own atoms from its reference", "rows": ["Cl1 0.000 0.000 0.000 -0.91 –", "Al2 0.930 -1.630 -1.010 +2.49 +0.54", "Al3 -1.879 -0.009 1.007 +2.49 +0.54", "Al4 0.828 1.515 1.451 +2.50 +0.73", "Al5 0.900 1.475 -1.452 +2.50 +0.73", "O6 0.095 2.656 0.017 -1.66 +0.49", "O7 2.257 1.409 -0.020 -1.66 +0.49", "O8 -0.918 -1.244 2.203 -1.67 +0.50", "O9 -0.621 -1.414 -2.205 -1.67 +0.50", "O10 -0.880 1.287 2.201 -1.66 +0.48", "O11 1.555 -0.117 -2.203 -1.66 +0.48", "O12 1.708 0.047 2.167 -1.67 +0.51", "O13 -0.813 1.503 -2.169 -1.67 +0.51", "O14 -0.111 -2.781 -0.035 -1.67 +0.46", "O15 -2.359 -1.484 0.032 -1.67 +0.46", "O16 2.475 -1.490 -0.037 -1.67 +0.47", "O17 1.622 -2.692 -2.245 -1.67 +0.64", "O18 -3.145 0.059 2.242 -1.67 +0.64", "O19 1.565 2.935 2.197 -1.67 +0.54", "O20 1.760 2.823 -2.200 -1.67 +0.54"]}, "primitive_cell_Å": ["-4.7596 0.0000 0.0000", "2.3798 -4.1219 0.0000", "-2.3798 1.3740 4.3321"], "supercell_matrix": [[-2, -3, -1], [0, 2, -1], [3, 0, -1]], "nearest_image_Å": 12.7}, "run_times": ["r²SCAN relaxation in VASP, with core levels and a triplet's single point (190 atoms): 736 s on 16 vCPUs (AMD EPYC).", "r²SCAN relaxation of the perfect cell in VASP, with core levels and Bader charges (190 atoms): 284 s on 16 vCPUs (AMD EPYC).", "r²SCAN single point in VASP, and its Bader charges in critic2, 2 runs (190 atoms): 226 to 329 s each on 16 vCPUs (AMD EPYC, Intel Xeon).", "r²SCAN single points without a core hole and with each, in VASP, from a semilocal warm-up, 3 runs (190 atoms): 305 to 917 s each on 16 vCPUs (AMD EPYC, Intel Xeon).", "HSE06 single point without a core hole, in VASP, from a semilocal warm-up, 2 runs (190 atoms): 737 to 979 s each on 16 vCPUs (AMD EPYC, Intel Xeon).", "HSE06 single point with a core hole, in VASP, from a semilocal warm-up, 4 runs (190 atoms): 873 to 1,133 s each on 16 vCPUs (AMD EPYC, Intel Xeon).", "PBEsol single points without a core hole and with each, in VASP, from a semilocal warm-up, 3 runs (190 atoms): 177 to 251 s each on 16 vCPUs (AMD EPYC, Intel Xeon).", "PBEsol single point without a core hole, in VASP, from a semilocal warm-up (190 atoms): 63 s on 16 vCPUs (Intel Xeon)."]}